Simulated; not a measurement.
{"formula": "Y2ScSi2", "space_group": "P4/mbm", "property": "Bader charges", "method": {"name": "r²SCAN, with Bader's analysis of the density", "program": "our DFT code", "known_error": "In our tests on over 100 crystals, our DFT code's and VASP's mean charges of an element differed by 0.01 e in the median, and by about 0.3 e at most, in perchlorates, where our DFT code's match a calculation with all the electrons."}, "notes": ["A Bader charge is not an oxidation state: in a salt it's usually smaller, and in an alloy it also counts how the atoms share the space.", "Our own script averages the atoms' charges, and gives any maximum of the density on a bond between two like atoms of a non-metal or metalloid to those atoms.", "Electrons between the atoms, as in an electride, count as an atom's unless the density has a maximum there."], "caution": "The crystal's structure or ground state is in some doubt; see the notes after the results.", "structure": {"cell": {"a": 7.253, "c": 4.243}, "sites": [["Y", "4g", 0.176, 0.676, 0], ["Sc", "2b", 0, 0, 0.5], ["Si", "4h", 0.3797, 0.8797, 0.5]], "relaxed_in": "r²SCAN", "starting_structure": "a calculated one from the Open Quantum Materials Database"}, "values": {"mean_charges_e": {"Y": 1.48, "Sc": 0.88, "Si": -1.92}, "mean_basin_volumes_Å3": {"Y": 17.2, "Sc": 18.5, "Si": 29.3}}, "ground_state": {"method": "r²SCAN", "program": "our DFT code", "energy_above_hull_meV_per_atom": 0, "magnetic_order": "ferromagnetic", "kind_of_order_is_decided_in_this_method": false}, "notes_on_the_results": {"notes": ["The remaining notes are on the crystal's structure and ground state.", "The magnetic order is undecided, since a rougher run with opposed spins, which are slight within the atomic spheres, ended near or below parallel spins and wasn't followed up. DFT often gives a metal weak moments that the real one lacks, so this one's may not be real."]}, "run_times": {"this_property": ["Our DFT code, r²SCAN single point with Bader charges (10 atoms, 384 k-points, spin-polarised): 15 s on 16 vCPUs (AMD EPYC)."]}}